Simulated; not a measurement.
{"formula": "MgAg2Ga", "space_group": "P4/mmm", "property": "optical response and colour of a metal", "method": {"name": "r²SCAN", "program": "dft", "known_error": "In our tests on 21 metals, its reflectance near 633 nm missed the measured one by 4 percentage points in the median, but by 19 to 28 in copper, TiN and AuAl₂, and in an earlier test by 38 in VN."}, "notes": ["The spectrum is that of independent particles, without local fields or spin–orbit coupling. The free electrons' damping isn't calculated, but taken as 0.1 eV. The transitions between bands are smeared by 0.1 eV, and their lifetimes, which would smooth peaks and dips, are left out.", "A reflectance is a flat surface's at normal incidence, and the colour is that of its mirror reflection in daylight. They and ε are means over polarisations. The film is free-standing and has that mean ε, and the sunlight is AM1.5G. The sphere is far smaller than the wavelength, and a value for a range is a mean over photon energy. The dip is the lowest clear local minimum from 390 to 750 nm, and its place is only rough.", "r²SCAN puts the filled d bands of Ag too high, so any transitions from them begin too low, in a true metal by some tenths of an eV.", "The lowest plasmon is taken as the first energy at which ε₁ rises through zero with an ε₂ under 2, or under 5 if that zero is sharp. The strongest peak of energy loss can lie far higher. Over 8 eV ε₁ often grazes zero, so the plasmon can be many eV wide, and another zero could have counted. Its energy hasn't been tested against measurement."], "caution": "The crystal's structure or ground state is in some doubt; see the notes after the results.", "values": {"unscreened_plasma_energy_of_free_electrons_eV": 8.45, "least_unscreened_plasma_energy_over_polarisations_eV": 8.16, "polarisation_of_plasmon_and_onset": "none, as they are those of the mean ε", "lowest_plasmon_eV": 10.19, "interband_onset_eV": null, "reflectance_percent": {"450 nm": 61, "550 nm": 78, "633 nm": 84, "650 nm": 84}, "permittivity_at_633_nm": {"ε1": -21, "ε2": 10}, "dip_in_reflectance": {"wavelength_nm": 460, "reflectance_percent": 59}, "interband_ε2": {"0.5 eV": 51, "0.75 eV": 42, "1 eV": 38, "1.25 eV": 21, "1.5 eV": 14, "2 eV": 8.7, "3 eV": 11, "5 eV": 2.5}, "plasmonic_quality_−ε1/ε2_at_633_nm": 2.0, "colour_CIELAB": {"L*": 90, "a*": 1, "b*": 13, "C*": 13}, "sunlight_absorbed_by_an_opaque_piece_percent": 18, "daylight_through_a_10_nm_film_percent": 34, "width_of_hyperbolic_range_eV": 0.0, "absorption_of_a_small_sphere_in_water_um2_per_um3": {"400 to 700 nm": 16, "700 to 1350 nm": 1.8}, "mean_interband_ε2_from_800_to_2500_nm": 32}, "structure": {"cell": {"a": 4.228, "c": 3.862}, "sites": [["Mg", "1a", 0, 0, 0], ["Ag", "2e", 0, 0.5, 0.5], ["Ga", "1c", 0.5, 0.5, 0]], "relaxed_in": "r²SCAN", "starting_structure": "a calculated one from the Open Quantum Materials Database"}, "ground_state": {"method": "r²SCAN", "program": "dft", "energy_above_hull_meV_per_atom": 26, "magnetic_order": "none"}, "notes_on_the_results": {"notes": ["The free electrons' plasma energy is 8.45 eV (8.2 across c and 9.0 along c). With the transitions between bands, the lowest plasmon lies at 10.19 eV, where the mean ε₁ rises through zero and ε₂, with the free electrons' part, is 1.4.", "Up to 8 eV, the mean ε₂ of the transitions between bands has a local peak of 12 at 2.9 eV. It is already over 1 at 0.3 eV, the lowest energy that is looked at, so no onset is given. A clear window, in which it stays under 1 just above the plasmon, is looked for only where the plasmon lies under 5 eV.", "At 633 nm, depending on the polarisation, it reflects 81% across c and 88% along c, a contrast of 6 points by the unrounded values.", "Between 0.5 and 5 eV, a small sphere of it in water absorbs with its most prominent peak at 4.80 eV, where its cross-section for each volume is 198 μm² per μm³ and ε is −3.5 + 2.4i for the polarisation that absorbs most. The sphere's plasmon needs ε₁ near −3.5 and a small ε₂.", "The remaining notes are on the crystal's structure and ground state.", "Another structure of this formula, one from the Materials Project in space group Fm-3m, lies 18 meV per atom below the crystal."]}, "run_times": {"this_property": ["r²SCAN single point with independent-particle optics (4 atoms, 800 k-points, 200-point k-mesh for the optics, 54 bands, k·p interpolation between the k-points): 34 s on 4 vCPUs (Intel Xeon)."]}}